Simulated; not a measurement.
{"formula": "HoSCl", "space_group": "Pmmn", "property": "effective masses", "method": {"name": "r²SCAN+rVV10 without spin–orbit coupling or phonons, as the bare bands' conductivity masses, averaged over each edge's carriers at 300 K", "program": "Our DFT code and BoltzTraP2 26.3.1", "known_error": "We have no test with 4f electrons in the core, and in our tests against HSE06 with spin–orbit coupling, r²SCAN's mean masses were 8% off for the electrons of 12 semiconductors and 13% off for the holes of nine, which were mostly too light."}, "notes": ["The layers lie in the ab plane.", "A carrier's mass is the harmonic mean over directions.", "The distance to the next band is the least at one k-point, among the states within 0.1 eV of the edge.", "Real 4f levels, which are left out, can lie within the gap, and then take the place of a band edge.", "Values are capped at 50 mₑ. A heavier mass is only rough, and the interpolation's noise can make it far too light.", "Coordinates of k are in the reciprocal axes of the conventional cell.", "The remaining notes are on the crystal's structure and ground state.", "Ho is calculated as trivalent, with its 4f electrons held in the core, so their moment and levels are left out. Its PAW file is pslibrary's, regenerated with an added f projector that was set by agreement with VASP.", "The gap in r²SCAN+rVV10 is usually too narrow, but the 4f levels that are left out, above all Pr's and Tb's, can really lie inside a wide gap, and make the real one narrower still."], "structure": {"origin_choice": 2, "cell": {"a": 3.955, "b": 5.314, "c": 7.425}, "sites": [["Ho", "2a", 0.25, 0.25, 0.1546], ["S", "2b", 0.25, 0.75, 0.0979], ["Cl", "2b", 0.25, 0.75, 0.6097]], "relaxed_in": "r²SCAN+rVV10", "starting_structure": "a calculated one, made by putting other elements into a structure from the Materials Project or the Crystallography Open Database and relaxing it with the learned potential PET-OMat"}, "values": {"electron_mass_mₑ": 0.75, "electron_masses_by_direction_mₑ": {"along a": 0.47, "along c": 0.79, "along b": 1.6}, "electron_mass_within_layers_mₑ": 0.73, "electron_density_of_states_mass_mₑ": 0.9, "effective_density_of_conduction_states_at_300_K_per_cm3": 2.2e+19, "conduction_bottom_at": "Γ", "distance_to_the_next_conduction_band_eV": 0.14, "hole_mass_mₑ": 0.55, "hole_masses_by_direction_mₑ": {"along b": 0.22, "along a": 1.2, "along c": "over 50"}, "hole_mass_within_layers_mₑ": 0.37, "hole_density_of_states_mass_mₑ": 2.0, "effective_density_of_valence_states_at_300_K_per_cm3": 6.9e+19, "valence_top_at": "zone-boundary point k = (0, 0, 0.5)", "distance_to_the_next_valence_band_eV": 0.02}, "ground_state": {"method": "r²SCAN+rVV10", "program": "our DFT code", "energy_above_hull_meV_per_atom": 11, "magnetic_order_without_4f_moments": "none"}, "notes_on_the_results": {"notes": ["The valence band comes within 0.02 eV of its top at Γ too.", "Holes, whose edge lies at the zone-boundary point k = (0, 0, 0.5): 0.22 mₑ along b, 1.25 along a and over 420 along c, with a harmonic mean of 0.55. Within the layers the mass runs from 0.22 mₑ along b to 1.25 along a, with a harmonic mean of 0.37. Their band comes within 0.02 eV of that edge at Γ, where the gap counts as direct. Their density-of-states mass, with all bands and valleys, is 1.96 mₑ. At the edge's own wavevector, the next band lies 0.09 eV lower. Among the states within 0.1 eV of the edge, that vertical distance falls to about 0.02 eV.", "The remaining notes are on the crystal's structure and ground state.", "The crystal lies 11 meV per atom above another structure of this formula, one built by analogy with a form of DySCl, in space group P2_1/c."]}, "run_times": {"this_property": ["Our DFT code, r²SCAN+rVV10 single point with band energies (6 atoms, 72 k-points, bands at 72 k-points): 8 s on 4 vCPUs (Intel Xeon).", "Our DFT code, r²SCAN+rVV10 single point with band energies, 5 runs (6 atoms, 72 k-points): from 4 s (bands at 249 k-points) to 9 s (bands at 320 k-points) on 16 vCPUs (Intel Xeon), summing to 33 s.", "BoltzTraP2, band interpolation and Boltzmann transport (6 atoms, 5 bands, 829 irreducible k-points): 31 s on 4 vCPUs (AMD EPYC).", "Together these used 11 vCPU-minutes."]}}